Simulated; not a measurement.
{"formula": "TaNi6Al", "space_group": "P4/mmm", "property": "optical response and colour of a metal", "method": {"name": "r²SCAN", "program": "dft", "known_error": "In our tests on 21 metals, its reflectance near 633 nm missed the measured one by 4 percentage points in the median, but by 19 to 28 in copper, TiN and AuAl₂, and in an earlier test by 38 in VN."}, "notes": ["The spectrum is that of independent particles, without local fields or spin–orbit coupling. The free electrons' damping isn't calculated, but taken as 0.1 eV. The transitions between bands are smeared by 0.1 eV, and their lifetimes, which would smooth peaks and dips, are left out.", "A reflectance is a flat surface's at normal incidence, and the colour is that of its mirror reflection in daylight. They and ε are means over polarisations. The film is free-standing and has that mean ε, and the sunlight is AM1.5G. The sphere is far smaller than the wavelength, and a value for a range is a mean over photon energy.", "The lowest plasmon is taken as the first energy at which ε₁ rises through zero with an ε₂ under 2, or under 5 if that zero is sharp. The strongest peak of energy loss can lie far higher. Over 8 eV ε₁ often grazes zero, so the plasmon can be many eV wide, and another zero could have counted. Its energy hasn't been tested against measurement."], "values": {"unscreened_plasma_energy_of_free_electrons_eV": 2.29, "least_unscreened_plasma_energy_over_polarisations_eV": 2.07, "polarisation_of_plasmon_and_onset": "across c", "lowest_plasmon_eV": 18.85, "interband_onset_eV": null, "reflectance_percent": {"450 nm": 59, "550 nm": 62, "633 nm": 68, "650 nm": 68}, "permittivity_at_633_nm": {"ε1": -11, "ε2": 37}, "interband_ε2": {"0.5 eV": 5.6, "0.75 eV": 16, "1 eV": 62, "1.25 eV": 63, "1.5 eV": 50, "2 eV": 34, "3 eV": 18, "5 eV": 8.3}, "plasmonic_quality_−ε1/ε2_at_633_nm": 0.28, "colour_CIELAB": {"L*": 83, "a*": 4, "b*": 4, "C*": 6}, "sunlight_absorbed_by_an_opaque_piece_percent": 37, "daylight_through_a_10_nm_film_percent": 16, "width_of_hyperbolic_range_eV": 0.0, "absorption_of_a_small_sphere_in_water_um2_per_um3": {"400 to 700 nm": 11, "700 to 1350 nm": 2.3}, "mean_interband_ε2_from_800_to_2500_nm": 42}, "structure": {"cell": {"a": 3.594, "c": 7.097}, "sites": [["Ta", "1a", 0, 0, 0], ["Ni", "1c", 0.5, 0.5, 0], ["Ni", "1d", 0.5, 0.5, 0.5], ["Ni", "4i", 0, 0.5, 0.2542], ["Al", "1b", 0, 0, 0.5]], "relaxed_in": "r²SCAN", "starting_structure": "a guess, made by putting other elements into another crystal's structure, and relaxing or resizing it with learned potentials"}, "ground_state": {"method": "r²SCAN", "program": "dft", "energy_above_hull_meV_per_atom": 0, "magnetic_order": "none"}, "notes_on_the_results": {"notes": ["The free electrons' plasma energy is 2.29 eV (2.4 across c and 2.1 along c). The plasmon is given for light polarised across c, where the crystal conducts best. That polarisation's ε₁ first rises through zero at 0.32 eV, but with an ε₂ of 18 that is too damped to count as a plasmon. The lowest zero that is sharp, or has little loss, is the plasmon at 18.85 eV.", "Up to 8 eV, the mean ε₂ of the transitions between bands has a local peak of 67 at 1.2 eV. For light polarised across c, the ε₂ of the transitions between bands is already over 1 at 0.3 eV, the lowest energy that is looked at, so no onset is given. A clear window, in which it stays under 1 just above the plasmon, is looked for only where the plasmon lies under 5 eV.", "At 633 nm, depending on the polarisation, it reflects 66% across c and 72% along c, a contrast of 6 points.", "The absorption of a small sphere of it in water has no strong, clear peak between 0.5 and 5 eV, but rises to 65 μm² per μm³ by 5 eV. The sphere's plasmon needs ε₁ near −3.5 and a small ε₂.", "From 3.13 eV to 3.30 eV, ε₁ is negative for one polarisation and positive for another. But to count as hyperbolic it has to be larger in size than ε₂ in both, and no such range is 0.05 eV wide. Within that stretch it comes nearest at 3.20 eV, where ε is −5.4 + 16i across c and 0.41 + 16i along c."]}, "run_times": {"this_property": ["r²SCAN single point with independent-particle optics (8 atoms, 648 k-points, 324-point k-mesh for the optics, 130 bands, k·p interpolation between the k-points): 74 s on 4 vCPUs (AMD EPYC)."]}}